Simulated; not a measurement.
{"formula": "La2NiN", "space_group": "Cmcm", "property": "plasma frequency and Fermi velocity", "method": {"name": "r²SCAN", "program": "The DFT code and BoltzTraP2 26.3.1", "known_error": "In our tests on 28 metals, its plasma frequencies missed the measured ones by 13% in the median and were mostly too high, most of all in the magnets Fe and FeSn, at 1.7 and 2.6 times the measured."}, "notes": ["BoltzTraP2 interpolated the bands from 585 irreducible k-points. The sums over the Fermi surface are at 300 K, without spin–orbit coupling. The plasma frequency is Drude's, unscreened. All electrons are taken to have one mean free path λ, which isn't calculated. Correlations that make electrons heavier are left out."], "structure": {"cell": {"a": 3.823, "b": 22.382, "c": 3.826}, "sites": [["La", "4c", 0, 0.078, 0.25], ["La", "4c", 0, 0.3041, 0.25], ["Ni", "4c", 0, 0.4665, 0.25], ["N", "4c", 0, 0.1939, 0.25]], "relaxed_in": "r²SCAN", "starting_structure": "a calculated one from the Alexandria database"}, "values": {"plasma_frequency_eV": 3.37, "rms_fermi_velocity_1e5_m_per_s": 4.17, "resistivity_times_mean_free_path_1e-16_ohm_m2": 19.4, "lowest_plasma_frequency_eV": 1.63, "highest_plasma_frequency_eV": 4.35, "resistivity_times_mean_free_path_along_best_axis_1e-16_ohm_m2": 11.8, "resistivity_times_mean_free_path_along_worst_axis_1e-16_ohm_m2": 77.4}, "ground_state": {"method": "r²SCAN", "program": "dft", "energy_above_hull_meV_per_atom": 9, "magnetic_order": "none"}, "notes_on_the_results": {"notes": ["The plasma frequency is 4.35 eV along c, 3.52 along a and 1.63 along b, with a root mean square of 3.37. On their own k-mesh, these sums have 0.51 states per eV and atom at the Fermi level.", "The resistivity times λ is 11.8 × 10⁻¹⁶ Ω m² along c, 17.4 along a and 77.4 along b, with a harmonic mean of 19.4."]}, "run_times": {"this_property": ["r²SCAN single point with band energies, 3 runs (8 atoms, 280 k-points): from 22 s (bands at 265 k-points) to 42 s (bands at 108 k-points) on 4 vCPUs, summing to 1.7 min.", "r²SCAN single point with band energies (8 atoms, 280 k-points, bands at 320 k-points): 18 s on 16 vCPUs (AMD EPYC).", "r²SCAN single point with band energies (8 atoms, 280 k-points, bands at 585 k-points): 3 s on one H100 GPU.", "BoltzTraP2, band interpolation and Boltzmann transport, 3 runs (8 atoms, 4 bands): from 3 s (108 irreducible k-points) to 5 s (585 irreducible k-points) on 4 vCPUs (AMD EPYC), summing to 11 s.", "Together these used 12 vCPU-minutes and 3 s of an H100."]}}